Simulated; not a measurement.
{"formula": "BaAg2Sn2", "space_group": "C2/m", "property": "Mössbauer parameters", "of": {"nucleus": "119Sn"}, "method": {"name": "r²SCAN", "program": "dft", "known_error": "In our tests its isomer shifts missed 27 measured ones by 0.12 mm/s on average, and its splittings were typically a quarter off, and too large for tin(II)."}, "notes": ["The parameters are for atoms at rest. Velocities are for the γ ray of 23.87 keV. The splitting has the sign of eQVzz, for the excited level's tabulated quadrupole moment Q of −132 mb (Stone, IAEA, INDC(NDS)-0833, 2021).", "The isomer shift is against CaSnO₃ or SnO₂, from the density at the nucleus by a straight line that is fitted to the measured shifts of 27 sites. How well it ranks similar crystals hasn't been tested.", "Spin–orbit coupling is left out, which can move the gradients at and beside Sn. In our tests it moved some heavy elements' by next to nothing, and Bi's in Bi₂Se₃ by over half."], "structure": {"cell": {"a": 6.858, "b": 6.859, "c": 6.676, "beta": 120.55}, "sites": [["Ba", "2a", 0, 0, 0], ["Ag", "4h", 0, 0.2427, 0.5], ["Sn", "4i", 0.3792, 0, 0.7484]], "relaxed_in": "r²SCAN", "starting_structure": "a calculated one from the Alexandria database"}, "values": {"sites": {"Sn": {"isomer_shift_mm_per_s": 2.01, "quadrupole_splitting_mm_per_s": -0.78, "Vzz_1e21_V_per_m2": 9.38, "asymmetry": 0.0, "Vzz_axis": "towards a neighbouring Sn"}}}, "ground_state": {"method": "r²SCAN", "program": "dft", "energy_above_hull_meV_per_atom": 0, "magnetic_order": "none"}, "notes_on_the_results": {"notes": ["By Löwdin's projections, Sn's valence shell holds 1.48 s and 3.06 p electrons, of which the p orbital along the axis of Vzz holds 0.89 electrons, and the two across it 1.08 each on average. These counts move charge from anions to cations, so they compare only between sites with like neighbours, and to about 0.03 electron. In our tests an imbalance of under 0.2 electron followed the gradient poorly. In a few test crystals an s electron was worth about +3.6 mm/s of shift, and a p electron −0.4."]}, "run_times": {"this_property": ["r²SCAN single point with electric field gradients, 2 runs (5 atoms): 16 s (1,440 k-points) and 26 s (3,087 k-points) on 16 vCPUs (AMD EPYC).", "r²SCAN single point (5 atoms, 600 k-points): 33 s on 4 vCPUs (AMD EPYC).", "Together these used 13 vCPU-minutes."]}}